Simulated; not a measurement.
{"formula": "Zn2VN3", "space_group": "Cmc2_1", "property": "electronic permittivity and Born charges", "method": {"name": "HSE06 perturbation theory, with the ions held, on the structure from r²SCAN", "program": "dft", "known_error": "In our tests of HSE06 on 19 crystals without moments, the electronic permittivity was typically 2% from the measured one, and at worst 35% too low."}, "notes": ["The indices and the reflectance, at normal incidence, hold well below the gap and above the vibrations, and the polarisability is by Clausius and Mossotti's relation. A single permittivity is a mean over directions, and the single index and the reflectance follow from the mean electronic permittivity. The principal indices are listed lowest first, and the birefringence is their spread.", "Tensors have x along a and y in the plane of a and b, and a Born tensor is that of the atom at its site's listed position, with a row for each direction of the field. An element's sites are numbered in the structure's order.", "The structure's stability wasn't tested in HSE06.", "The remaining notes are on the crystal's structure and ground state.", "The gap in r²SCAN is typically 20 to 30% too narrow, by our tests."], "caution": "Some of these results are doubtful; see the notes after them.", "structure": {"cell": {"a": 9.475, "b": 5.555, "c": 5.225}, "sites": [["Zn", "8b", 0.1665, 0.1642, 0], ["V", "4a", 0, 0.337, 0.4885], ["N", "4a", 0, 0.3548, 0.8453], ["N", "8b", 0.1524, 0.1803, 0.3869]], "relaxed_in": "r²SCAN", "starting_structure": "a calculated one from the Materials Project"}, "values": {"electronic_permittivity": 7.09, "refractive_index": 2.66, "principal_refractive_indices": [2.61, 2.651, 2.725], "birefringence": 0.116, "reflectance_below_the_gap": 0.206, "electronic_polarisability_Å3_per_formula_unit": 11.0, "electronic_permittivity_tensor": [[7.43, 0, 0], [0, 6.81, 0], [0, 0, 7.03]], "born_charges_e": [{"site": "Zn", "mean": 2.26, "tensor": [[2.37, 0.54, -0.32], [-0.26, 2.2, 0.27], [0.18, -0.11, 2.23]]}, {"site": "V", "mean": 4.45, "tensor": [[4.63, 0, 0], [0, 4.06, 0.99], [0, -0.66, 4.65]]}, {"site": "N1", "mean": -3.23, "tensor": [[-1.25, 0, 0], [0, -3.52, -1.31], [0, -1.29, -4.91]]}, {"site": "N2", "mean": -2.87, "tensor": [[-4.06, 1.16, 0.75], [1.36, -2.47, -0.48], [0.49, -0.19, -2.1]]}]}, "ground_state": {"method": "r²SCAN", "program": "dft", "energy_above_hull_meV_per_atom": 0, "magnetic_order": "none"}, "notes_on_the_results": {"notes": ["Where the gap without exact exchange is narrow or closed, as it is here, HSE06's electronic permittivity can be far off."]}, "run_times": {"this_property": ["HSE06 single point (12 atoms, 36 k-points): 14 s on 16 vCPUs (AMD EPYC).", "HSE06 DFPT permittivity and Born charges with their ground state (12 atoms, 36 k-points, further k-points of its own for the field's response): 43 s on 16 vCPUs (AMD EPYC).", "Together these used 15 vCPU-minutes."]}}